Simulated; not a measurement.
{"material": "W₂B on α-Ga₂O₃(0001)", "family": "contacts to zinc oxide and gallium oxide", "design": {"semiconductor": "alpha-Ga2O3", "face": "(0001)", "contact": "W2B"}, "name": "W₂B on α-Ga₂O₃(0001)", "semiconductor": "alpha-Ga2O3", "semiconductor_face": "(0001)", "contact": "W2B", "contact_structure": "relaxed from COD 1511333", "contact_space_group": "I4/mcm", "spin": "none, so any magnetic order is left out", "terminating_element": null, "segregated_element": null, "method": "Periodic cells of alternating semiconductor and contact, each with two interfaces and its own orientation of the contact, which takes the strain. The learned potential PET-MAD chose each cell's endings and arrangement. Our DFT code then relaxed all but the semiconductor's middle in r²SCAN (PAW, 480 eV). A barrier joins r²SCAN's Fermi level to the bulk's HSE06 band edges through the electrostatic potential in that middle, with spin–orbit coupling in the valence edge. It and the interface energy are means of the cell's two interfaces. The interface energy is against the bulk semiconductor and the strained contact, whose strain energy is the learned potential's, at the chemical potentials given, which are in the middle of any range that is left free, and against the pure element for any added atoms. That with no reservoir has each cell at the potentials that favour it least, of those that the two crystals allow. A relaxation has settled once its forces are under 0.12 eV/Å and the next step promises under 0.03 eV, or once they are under 0.35 eV/Å and two steps have gained under 0.03 eV.", "check_against_measurements": {"summary": "This method failed its comparison with measurements on such contacts. Against published electron barriers of 28 contacts on ZnO and β-Ga₂O₃, it was 0.57 eV off (root mean square), and 0.28 eV too low on average. The difference between two contacts was 0.75 eV off, which is worse than the 0.25 eV of predicting none, as it makes barriers vary with the metal far more than measured ones do. Compounds and interface energies are unchecked. That comparison came before the search was made to favour stoichiometric faces, and a rerun of most of its cases was still worse than predicting none. The calculated gaps of ZnO and β-Ga₂O₃ are only 2.50 and 4.19 eV, against a measured 3.35 (as quoted in Allen's thesis, University of Canterbury, 2008) and 4.88 (as quoted by Mock et al., Physical Review B 96, 245205, 2017), so hole barriers are probably too low. So these values are this method's, and aren't known to be a real contact's.", "properties": {}}, "notes": ["every interface is clean and at 0 K; the search lets the outer 3 to 4 Å of each crystal mix, which for a reactive metal can take up most or all of the contact, as that may be only 11 Å thick", "the search is short and can miss the lowest arrangement, and the barriers have no image lowering or band bending", "the k-mesh is shifted to leave out the zone's centre, so states at a band's very edge aren't sampled; a negative barrier means that the Fermi level lies in the band, and its size is rough", "VASP supplied the band edges' small steps from the k-mesh to the true extrema, and the spin–orbit shift", "in choosing the cells, any more or less O than a stoichiometric face has was priced at whichever end of the semiconductor's range of chemical potentials favours it least"], "electron_barrier_eV": 0.94, "hole_barrier_eV": 3.69, "hse06_band_gap_eV": 4.62, "interface_energy_J_per_m2": 2.2, "interface_energy_with_no_reservoir_J_per_m2": 2.2, "values_are": "means over the cells", "cells_without_a_result": 0, "barrier_standard_error_eV": 0.19, "barrier_standard_error_is": "from the 0.27 eV by which such a contact's cells usually scatter", "chemical_potentials_against_the_elements_eV": {"Ga": -2.59, "O": -1.72, "W": -0.2, "B": -0.4}, "cells": [{"contact_face": "(112)", "contact_strains_percent": [-4.9, -6.1], "area_angstrom2": 64.5, "formula": "B21Ga66O99W42", "electron_barrier_eV": 0.94, "hole_barrier_eV": 3.68, "interface_energy_J_per_m2": 2.16, "rough_electron_barriers_at_the_semiconductors_upper_and_lower_faces_from_the_field_in_its_middle_eV": [0.73, 1.16], "k_mesh": [4, 4, 1], "largest_force_eV_per_angstrom": 0.11, "relaxation_settled": true, "thickest_mixed_layer_angstrom": 0.0, "contact_atoms": 63, "contact_atoms_over_3.6_angstrom_from_the_semiconductors": 37, "structure_from_the_learned_potential": {"lattice_angstrom": [[0.0, 8.633, 0.0], [-7.476, -4.317, 0.0], [-2.389, 2.731, 37.102]], "species": ["W", "W", "W", "W", "B", "W", "B", "W", "W", "W", "B", "B", "W", "W", "W", "Ga", "Ga", "Ga", "O", "O", "O", "O", "O", "O", "O", "O", "O", "Ga", "Ga", "Ga", "Ga", "Ga", "Ga", "O", "O", "O", "O", "O", "O", "O", "O", "O", "Ga", "Ga", "Ga", "Ga", "Ga", "Ga", "O", "O", "O", "O", "O", "O", "O", "O", "O", "Ga", "Ga", "Ga", "Ga", "Ga", "Ga", "O", "O", "O", "O", "O", "O", "O", "O", "O", "Ga", "Ga", "Ga", "Ga", "Ga", "Ga", "O", "O", "O", "O", "O", "O", "O", "O", "O", "Ga", "Ga", "Ga", "Ga", "Ga", "Ga", "O", "O", "O", "O", "O", "O", "O", "O", "O", "Ga", "Ga", "Ga", "Ga", "Ga", "Ga", "O", "O", "O", "O", "O", "O", "O", "O", "O", "Ga", "Ga", "Ga", "Ga", "Ga", "Ga", "O", "O", "O", "O", "O", "O", "O", "O", "O", "Ga", "Ga", "Ga", "Ga", "Ga", "Ga", "O", "O", "O", "O", "O", "O", "O", "O", "O", "Ga", "Ga", "Ga", "Ga", "Ga", "Ga", "O", "O", "O", "O", "O", "O", "O", "O", "O", "Ga", "Ga", "Ga", "Ga", "Ga", "Ga", "O", "O", "O", "O", "O", "O", "O", "O", "O", "Ga", "Ga", "Ga", "W", "B", "W", "W", "B", "B", "B", "W", "W", "W", "W", "B", "W", "W", "W", "W", "B", "B", "B", "B", "W", "W", "W", "W", "W", "W", "W", "W", "B", "B", "B", "B", "W", "W", "W", "W", "W", "W", "W", "W", "B", "B", "B", "B", "W", "W", "W", "W"], "cartesian_positions_angstrom": [[-5.26, 2.816, -15.658], [-5.238, -1.512, -15.59], [-1.468, -0.421, -15.007], [-1.543, 3.902, -15.001], [-7.164, -1.544, -14.482], [-3.951, 4.927, -14.376], [-3.32, -1.538, -14.443], [-3.928, 0.621, -14.342], [-6.594, -3.718, -14.333], [-6.554, 0.594, -14.23], [-3.381, 2.762, -14.262], [-7.093, 2.745, -14.155], [-1.441, 1.83, -13.526], [-1.595, 6.076, -13.515], [-5.202, 2.814, -12.862], [-2.706, 4.145, -12.127], [-4.999, -0.068, -11.926], [-7.471, -4.235, -11.836], [-1.739, 2.589, -11.672], [-1.593, 5.744, -11.572], [-6.559, 2.831, -11.229], [-4.331, 4.114, -11.221], [-4.306, 1.591, -11.199], [-6.736, -0.116, -11.246], [-4.059, -1.488, -11.192], [-1.742, -0.086, -11.189], [-6.658, -2.785, -11.05], [-0.013, 5.688, -10.364], [-2.537, 1.411, -10.324], [-4.948, 5.736, -10.317], [-2.54, -1.384, -9.95], [-7.357, -1.464, -9.868], [-5.01, 2.843, -9.74], [-0.796, 4.366, -9.114], [-3.4, 5.732, -9.082], [-0.797, 7.027, -9.071], [-3.24, 2.755, -9.015], [-0.986, 1.478, -9.009], [-3.269, 0.134, -8.98], [-5.991, 1.413, -8.946], [-5.736, 4.406, -8.927], [-5.709, -1.577, -8.903], [-0.037, -0.01, -8.168], [-2.475, 4.325, -8.162], [-4.975, -0.012, -8.098], [-2.487, 1.45, -7.531], [-7.462, 1.445, -7.532], [-5.012, -2.884, -7.501], [-1.516, -0.013, -6.772], [-1.725, 5.625, -6.778], [-3.997, 4.317, -6.755], [-1.734, 3.019, -6.749], [-4.227, 1.318, -6.739], [-6.727, 3.012, -6.748], [-6.506, -0.003, -6.732], [-4.216, -1.322, -6.724], [-6.748, -3.01, -6.728], [-0.006, 2.88, -5.894], [-2.484, -1.447, -5.901], [-4.988, 2.882, -5.895], [-4.982, -0.002, -5.28], [-7.476, -4.312, -5.307], [-2.494, 4.311, -5.304], [-3.24, -0.126, -4.499], [-0.766, 1.568, -4.501], [-3.472, 2.873, -4.502], [-5.736, 4.19, -4.504], [-3.247, 5.881, -4.504], [-5.963, -1.443, -4.494], [-0.757, 4.192, -4.5], [-5.744, 1.57, -4.498], [-0.977, 7.19, -4.51], [-2.492, 1.439, -3.657], [-4.984, -2.878, -3.657], [0.0, 5.755, -3.657], [0.0, 2.878, -3.064], [-2.492, -1.439, -3.064], [-4.984, 2.878, -3.064], [-6.72, 0.128, -2.24], [-1.736, 2.75, -2.24], [-6.498, -2.878, -2.24], [-1.736, 0.128, -2.24], [-4.228, -1.567, -2.24], [-1.513, 5.755, -2.24], [-4.228, 4.445, -2.24], [-6.72, 2.75, -2.24], [-4.005, 1.439, -2.24], [-4.984, 0.0, -1.417], [-7.476, -4.316, -1.417], [-2.492, 4.316, -1.417], [-2.492, 1.439, -0.823], [-4.984, 5.755, -0.823], [-7.476, 1.439, -0.823], [-0.757, 1.311, 0.0], [-5.741, -1.311, 0.0], [-0.979, 4.316, 0.0], [-3.249, 5.627, 0.0], [-0.757, 7.322, 0.0], [-3.471, 0.0, 0.0], [-5.741, 1.311, 0.0], [-3.249, 3.006, 0.0], [-5.963, 4.316, 0.0], [0.0, 2.878, 0.823], [-2.492, -1.439, 0.823], [-4.984, 2.878, 0.823], [-4.984, 0.0, 1.417], [-7.476, -4.316, 1.417], [-2.492, 4.316, 1.417], [-4.228, 1.567, 2.24], [-6.72, -0.128, 2.24], [-4.005, -1.439, 2.24], [-6.72, -2.75, 2.24], [-1.736, -0.128, 2.24], [-6.498, 2.878, 2.24], [-1.736, 5.884, 2.24], [-4.228, 4.188, 2.24], [-1.513, 2.878, 2.24], [-2.492, 1.439, 3.064], [-4.984, -2.878, 3.064], [0.0, 5.755, 3.064], [0.0, 2.878, 3.657], [-2.492, -1.439, 3.657], [-4.984, 2.878, 3.657], [-5.739, -1.569, 4.509], [-3.252, 0.123, 4.507], [-5.966, 1.449, 4.509], [-0.76, 7.063, 4.51], [-5.73, 4.439, 4.51], [-0.978, 1.446, 4.5], [-3.26, 2.748, 4.508], [-0.753, 4.442, 4.513], [-3.468, 5.755, 4.519], [-4.993, 0.005, 5.294], [-7.472, -4.311, 5.283], [-2.491, 4.309, 5.312], [-2.5, 1.437, 5.888], [-4.97, -2.877, 5.902], [-0.008, 5.754, 5.899], [-1.512, 0.006, 6.721], [-1.776, 3.008, 6.739], [-6.698, -3.006, 6.735], [-6.488, -0.003, 6.738], [-1.753, 5.622, 6.764], [-4.219, 1.298, 6.762], [-6.718, 2.996, 6.766], [-4.208, -1.322, 6.786], [-4.015, 4.319, 6.8], [-0.028, 2.878, 7.484], [-2.465, -1.423, 7.519], [-4.98, 2.855, 7.553], [-7.46, 4.315, 8.11], [-4.966, -0.011, 8.141], [-2.54, 4.318, 8.182], [-0.741, 1.558, 8.881], [-0.757, 4.217, 8.91], [-1.018, 7.189, 8.942], [-5.735, 1.547, 9.005], [-5.915, -1.412, 9.029], [-5.747, 4.172, 9.048], [-3.278, -0.09, 9.086], [-3.502, 2.852, 9.086], [-3.316, 5.843, 9.168], [-0.026, 5.761, 9.744], [-2.379, 1.418, 9.872], [-5.065, -2.882, 9.926], [-7.452, -1.428, 10.276], [-5.044, 2.857, 10.355], [-2.488, -1.412, 10.378], [-1.68, 2.764, 10.994], [-6.568, -2.842, 11.129], [-1.725, 0.084, 11.23], [-6.797, 0.165, 11.195], [-6.794, 2.682, 11.191], [-1.56, 5.753, 11.243], [-4.085, -1.453, 11.511], [-4.337, 4.429, 11.55], [-4.194, 1.697, 11.657], [0.018, 0.039, 11.929], [-2.318, 4.161, 11.95], [-5.162, 0.128, 12.111], [-0.152, 5.755, 12.874], [-4.881, 4.599, 12.934], [-3.974, -1.799, 13.484], [-3.835, 2.437, 13.548], [-5.753, -2.869, 14.112], [-2.02, 5.818, 14.192], [-5.777, 1.496, 14.267], [-1.495, -0.665, 14.216], [-6.361, 3.632, 14.282], [-1.498, 3.649, 14.367], [-6.336, -0.672, 14.361], [-2.068, 1.473, 14.507], [-3.941, 0.356, 15.006], [-3.862, 4.684, 15.036], [-0.104, 1.431, 15.556], [-0.167, 5.744, 15.675], [-2.015, 0.376, 16.294], [-2.014, 4.656, 16.464], [-5.758, 4.63, 16.418], [-5.786, 0.32, 16.471], [-2.645, 2.498, 16.512], [-2.595, 6.824, 16.408], [-5.144, -1.852, 16.442], [-5.179, 2.484, 16.454], [-0.162, 3.53, 17.146], [-0.174, 7.884, 17.136], [-3.895, 4.588, 17.824], [-3.87, 0.261, 17.796], [-5.776, 3.493, 18.536], [-5.758, -0.824, 18.504], [-2.018, 3.481, 18.559], [-2.024, -0.84, 18.572], [-6.373, -2.985, 18.532], [-6.371, 1.334, 18.564], [-1.422, 5.654, 18.566], [-1.423, 1.307, 18.536], [-3.892, -1.922, 19.29], [-3.906, 2.383, 19.293], [-0.151, 3.434, 19.948], [-0.157, 7.725, 19.973], [-2.008, 2.33, 20.634], [-2.031, 6.62, 20.761], [-5.787, -2.002, 20.656], [-5.752, 2.299, 20.727], [-2.646, 4.484, 20.597], [-2.596, 0.161, 20.692], [-5.138, 0.156, 20.594], [-5.178, 4.48, 20.626]]}, "structure_relaxed_in_r2scan": {"lattice_angstrom": [[0.0, 8.633, 0.0], [-7.476, -4.317, 0.0], [-2.391, 2.76, 37.207]], "species": ["W", "W", "W", "W", "B", "W", "B", "W", "W", "W", "B", "B", "W", "W", "W", "Ga", "Ga", "Ga", "O", "O", "O", "O", "O", "O", "O", "O", "O", "Ga", "Ga", "Ga", "Ga", "Ga", "Ga", "O", "O", "O", "O", "O", "O", "O", "O", "O", "Ga", "Ga", "Ga", "Ga", "Ga", "Ga", "O", "O", "O", "O", "O", "O", "O", "O", "O", "Ga", "Ga", "Ga", "Ga", "Ga", "Ga", "O", "O", "O", "O", "O", "O", "O", "O", "O", "Ga", "Ga", "Ga", "Ga", "Ga", "Ga", "O", "O", "O", "O", "O", "O", "O", "O", "O", "Ga", "Ga", "Ga", "Ga", "Ga", "Ga", "O", "O", "O", "O", "O", "O", "O", "O", "O", "Ga", "Ga", "Ga", "Ga", "Ga", "Ga", "O", "O", "O", "O", "O", "O", "O", "O", "O", "Ga", "Ga", "Ga", "Ga", "Ga", "Ga", "O", "O", "O", "O", "O", "O", "O", "O", "O", "Ga", "Ga", "Ga", "Ga", "Ga", "Ga", "O", "O", "O", "O", "O", "O", "O", "O", "O", "Ga", "Ga", "Ga", "Ga", "Ga", "Ga", "O", "O", "O", "O", "O", "O", "O", "O", "O", "Ga", "Ga", "Ga", "Ga", "Ga", "Ga", "O", "O", "O", "O", "O", "O", "O", "O", "O", "Ga", "Ga", "Ga", "W", "B", "W", "W", "B", "B", "B", "W", "W", "W", "W", "B", "W", "W", "W", "W", "B", "B", "B", "B", "W", "W", "W", "W", "W", "W", "W", "W", "B", "B", "B", "B", "W", "W", "W", "W", "W", "W", "W", "W", "B", "B", "B", "B", "W", "W", "W", "W"], "cartesian_positions_angstrom": [[-5.275, 2.724, -15.718], [-5.257, -1.596, -15.606], [-1.491, -0.5, -15.085], [-1.538, 3.835, -15.096], [-7.189, -1.633, -14.486], [-3.937, 4.811, -14.344], [-3.32, -1.65, -14.487], [-3.937, 0.509, -14.377], [-6.652, -3.787, -14.297], [-6.543, 0.501, -14.316], [-3.402, 2.656, -14.349], [-7.102, 2.657, -14.237], [-1.468, 1.791, -13.54], [-1.604, 5.996, -13.566], [-5.241, 2.768, -12.932], [-2.748, 4.204, -12.063], [-4.991, -0.107, -11.934], [-7.469, -4.213, -11.837], [-1.769, 2.602, -11.688], [-1.555, 5.743, -11.568], [-6.544, 2.84, -11.226], [-4.34, 4.116, -11.128], [-4.323, 1.565, -11.183], [-6.712, -0.132, -11.18], [-4.048, -1.504, -11.147], [-1.734, -0.07, -11.151], [-6.666, -2.796, -10.968], [0.001, 5.696, -10.379], [-2.556, 1.428, -10.344], [-4.95, 5.731, -10.288], [-2.532, -1.374, -9.944], [-7.349, -1.457, -9.84], [-5.017, 2.848, -9.768], [-0.79, 4.377, -9.077], [-3.401, 5.75, -9.026], [-0.79, 7.037, -9.046], [-3.245, 2.756, -8.987], [-0.992, 1.492, -8.965], [-3.263, 0.139, -8.951], [-5.989, 1.429, -8.917], [-5.732, 4.396, -8.862], [-5.71, -1.566, -8.85], [-0.039, -0.0, -8.177], [-2.48, 4.326, -8.162], [-4.971, 0.004, -8.1], [-2.484, 1.456, -7.549], [-7.468, 1.453, -7.545], [-5.01, -2.878, -7.494], [-1.516, -0.003, -6.746], [-1.722, 5.624, -6.748], [-3.996, 4.324, -6.72], [-1.736, 3.021, -6.722], [-4.222, 1.32, -6.716], [-6.733, 3.008, -6.711], [-6.511, 0.013, -6.704], [-4.215, -1.317, -6.688], [-6.742, -3.004, -6.692], [-0.005, 2.887, -5.894], [-2.479, -1.444, -5.903], [-4.99, 2.883, -5.899], [-4.98, 0.0, -5.288], [-7.477, -4.31, -5.315], [-2.495, 4.312, -5.308], [-3.244, -0.126, -4.474], [-0.763, 1.568, -4.475], [-3.473, 2.878, -4.476], [-5.74, 4.189, -4.479], [-3.242, 5.878, -4.476], [-5.962, -1.434, -4.466], [-0.761, 4.191, -4.476], [-5.74, 1.569, -4.474], [-0.979, 7.196, -4.484], [-2.492, 1.439, -3.657], [-4.984, -2.878, -3.657], [0.0, 5.755, -3.657], [0.0, 2.878, -3.064], [-2.492, -1.439, -3.064], [-4.984, 2.878, -3.064], [-6.72, 0.128, -2.24], [-1.736, 2.75, -2.24], [-6.498, -2.878, -2.24], [-1.736, 0.128, -2.24], [-4.228, -1.567, -2.24], [-1.513, 5.755, -2.24], [-4.228, 4.445, -2.24], [-6.72, 2.75, -2.24], [-4.005, 1.439, -2.24], [-4.984, 0.0, -1.417], [-7.476, -4.316, -1.417], [-2.492, 4.316, -1.417], [-2.492, 1.439, -0.823], [-4.984, 5.755, -0.823], [-7.476, 1.439, -0.823], [-0.757, 1.311, 0.0], [-5.741, -1.311, 0.0], [-0.979, 4.316, 0.0], [-3.249, 5.627, 0.0], [-0.757, 7.322, 0.0], [-3.471, 0.0, 0.0], [-5.741, 1.311, 0.0], [-3.249, 3.006, 0.0], [-5.963, 4.316, 0.0], [0.0, 2.878, 0.823], [-2.492, -1.439, 0.823], [-4.984, 2.878, 0.823], [-4.984, 0.0, 1.417], [-7.476, -4.316, 1.417], [-2.492, 4.316, 1.417], [-4.228, 1.567, 2.24], [-6.72, -0.128, 2.24], [-4.005, -1.439, 2.24], [-6.72, -2.75, 2.24], [-1.736, -0.128, 2.24], [-6.498, 2.878, 2.24], [-1.736, 5.884, 2.24], [-4.228, 4.188, 2.24], [-1.513, 2.878, 2.24], [-2.492, 1.439, 3.064], [-4.984, -2.878, 3.064], [0.0, 5.755, 3.064], [0.0, 2.878, 3.657], [-2.492, -1.439, 3.657], [-4.984, 2.878, 3.657], [-5.736, -1.567, 4.481], [-3.256, 0.126, 4.479], [-5.966, 1.444, 4.482], [-0.755, 7.066, 4.484], [-5.735, 4.443, 4.484], [-0.978, 1.44, 4.474], [-3.255, 2.75, 4.48], [-0.756, 4.445, 4.485], [-3.472, 5.752, 4.49], [-4.992, 0.005, 5.298], [-7.472, -4.311, 5.294], [-2.491, 4.311, 5.315], [-2.499, 1.434, 5.891], [-4.969, -2.877, 5.903], [-0.008, 5.759, 5.902], [-1.516, -0.005, 6.69], [-1.767, 3.009, 6.702], [-6.7, -3.005, 6.702], [-6.49, -0.004, 6.706], [-1.756, 5.629, 6.719], [-4.226, 1.304, 6.728], [-6.712, 3.006, 6.737], [-4.211, -1.313, 6.743], [-4.012, 4.314, 6.76], [-0.024, 2.878, 7.488], [-2.476, -1.429, 7.526], [-4.977, 2.862, 7.563], [-7.45, 4.317, 8.126], [-4.972, -0.007, 8.138], [-2.539, 4.316, 8.18], [-0.752, 1.566, 8.834], [-0.753, 4.23, 8.861], [-1.005, 7.18, 8.902], [-5.739, 1.556, 8.969], [-5.921, -1.418, 8.988], [-5.732, 4.192, 9.023], [-3.275, -0.086, 9.029], [-3.515, 2.852, 9.036], [-3.301, 5.854, 9.09], [-0.027, 5.762, 9.76], [-2.386, 1.424, 9.851], [-5.042, -2.851, 9.959], [-7.464, -1.412, 10.267], [-5.065, 2.859, 10.364], [-2.472, -1.42, 10.357], [-1.7, 2.79, 10.937], [-6.594, -2.834, 11.093], [-1.713, 0.1, 11.136], [-6.798, 0.176, 11.136], [-6.816, 2.708, 11.16], [-1.548, 5.74, 11.212], [-4.092, -1.521, 11.404], [-4.35, 4.426, 11.5], [-4.219, 1.675, 11.627], [-0.002, 0.059, 11.93], [-2.361, 4.164, 11.938], [-5.152, 0.048, 12.04], [-0.161, 5.757, 12.908], [-4.891, 4.596, 12.904], [-3.969, -1.802, 13.496], [-3.855, 2.427, 13.568], [-5.748, -2.854, 14.067], [-2.021, 5.852, 14.221], [-5.787, 1.526, 14.279], [-1.476, -0.635, 14.267], [-6.368, 3.671, 14.299], [-1.498, 3.658, 14.316], [-6.294, -0.646, 14.32], [-2.048, 1.501, 14.475], [-3.918, 0.355, 15.062], [-3.86, 4.689, 15.035], [-0.092, 1.454, 15.558], [-0.154, 5.763, 15.684], [-1.983, 0.373, 16.354], [-1.993, 4.652, 16.414], [-5.774, 4.641, 16.428], [-5.808, 0.32, 16.468], [-2.617, 2.503, 16.495], [-2.582, 6.817, 16.393], [-5.158, -1.85, 16.436], [-5.171, 2.475, 16.419], [-0.172, 3.531, 17.185], [-0.172, 7.88, 17.164], [-3.884, 4.576, 17.825], [-3.883, 0.254, 17.815], [-5.752, 3.475, 18.548], [-5.744, -0.849, 18.53], [-2.042, 3.461, 18.602], [-2.05, -0.853, 18.597], [-6.363, -3.0, 18.572], [-6.363, 1.317, 18.585], [-1.442, 5.632, 18.593], [-1.442, 1.286, 18.575], [-3.905, -1.955, 19.344], [-3.912, 2.352, 19.355], [-0.156, 3.398, 19.974], [-0.153, 7.691, 20.011], [-2.0, 2.299, 20.716], [-2.018, 6.583, 20.789], [-5.822, -2.034, 20.764], [-5.794, 2.25, 20.778], [-2.634, 4.44, 20.683], [-2.61, 0.141, 20.777], [-5.178, 0.113, 20.672], [-5.194, 4.439, 20.717]]}}, {"contact_face": "(112)", "contact_strains_percent": [-4.9, -6.1], "area_angstrom2": 64.5, "formula": "B21Ga66O99W42", "electron_barrier_eV": 0.93, "hole_barrier_eV": 3.69, "interface_energy_J_per_m2": 2.24, "rough_electron_barriers_at_the_semiconductors_upper_and_lower_faces_from_the_field_in_its_middle_eV": [0.72, 1.15], "k_mesh": [4, 4, 1], "largest_force_eV_per_angstrom": 0.056, "relaxation_settled": true, "thickest_mixed_layer_angstrom": 0.1, "contact_atoms": 63, "contact_atoms_over_3.6_angstrom_from_the_semiconductors": 38, "structure_from_the_learned_potential": {"lattice_angstrom": [[0.0, 8.633, 0.0], [-7.476, -4.317, 0.0], [1.462, -1.974, 37.297]], "species": ["W", "W", "W", "W", "B", "W", "W", "W", "B", "B", "W", "B", "W", "W", "W", "Ga", "Ga", "Ga", "O", "O", "O", "O", "O", "O", "O", "O", "O", "Ga", "Ga", "Ga", "Ga", "Ga", "Ga", "O", "O", "O", "O", "O", "O", "O", "O", "O", "Ga", "Ga", "Ga", "Ga", "Ga", "Ga", "O", "O", "O", "O", "O", "O", "O", "O", "O", "Ga", "Ga", "Ga", "Ga", "Ga", "Ga", "O", "O", "O", "O", "O", "O", "O", "O", "O", "Ga", "Ga", "Ga", "Ga", "Ga", "Ga", "O", "O", "O", "O", "O", "O", "O", "O", "O", "Ga", "Ga", "Ga", "Ga", "Ga", "Ga", "O", "O", "O", "O", "O", "O", "O", "O", "O", "Ga", "Ga", "Ga", "Ga", "Ga", "Ga", "O", "O", "O", "O", "O", "O", "O", "O", "O", "Ga", "Ga", "Ga", "Ga", "Ga", "Ga", "O", "O", "O", "O", "O", "O", "O", "O", "O", "Ga", "Ga", "Ga", "Ga", "Ga", "Ga", "O", "O", "O", "O", "O", "O", "O", "O", "O", "Ga", "Ga", "Ga", "Ga", "Ga", "Ga", "O", "O", "O", "O", "O", "O", "O", "O", "O", "Ga", "Ga", "Ga", "Ga", "Ga", "Ga", "O", "O", "O", "O", "O", "O", "O", "O", "O", "Ga", "Ga", "B", "Ga", "W", "W", "W", "B", "W", "B", "W", "W", "B", "B", "W", "W", "W", "W", "W", "B", "B", "B", "B", "W", "W", "W", "W", "W", "W", "W", "W", "B", "B", "B", "B", "W", "W", "W", "W", "W", "W", "W", "W", "B", "B", "B", "B", "W", "W", "W", "W"], "cartesian_positions_angstrom": [[-1.834, 7.07, -15.723], [-5.581, 4.931, -15.617], [-2.792, 2.233, -15.102], [-6.572, 0.084, -14.954], [-4.709, 3.23, -14.434], [-0.69, 0.616, -14.413], [-4.401, -1.503, -14.418], [-3.113, 4.827, -14.417], [-2.847, 0.082, -14.435], [-6.602, -2.093, -14.389], [-6.838, 2.66, -14.231], [-0.983, 5.437, -14.148], [-0.999, 3.137, -13.487], [-4.53, 1.251, -13.459], [-2.113, 7.102, -12.935], [-5.557, -1.082, -12.14], [-7.305, 4.37, -11.946], [-2.726, 4.452, -11.904], [-4.072, 1.432, -11.663], [-1.574, 2.826, -11.587], [-1.688, -0.17, -11.289], [-1.654, 5.898, -11.22], [-6.5, -2.706, -11.212], [-6.515, 2.827, -11.231], [-6.784, -0.172, -11.142], [-3.945, -1.602, -11.224], [-4.264, 4.188, -11.049], [-2.512, 1.404, -10.501], [-7.42, 1.417, -10.356], [-4.898, 5.703, -10.164], [-5.035, 2.895, -9.891], [-7.411, -1.441, -9.823], [-2.465, 7.186, -9.81], [-0.953, 1.432, -9.134], [-3.238, 2.701, -9.115], [-3.25, 0.132, -9.064], [-0.77, 4.414, -9.009], [-5.915, 1.437, -9.026], [-0.743, 7.053, -8.964], [-5.71, -1.576, -8.922], [-5.741, 4.415, -8.907], [-3.404, 5.763, -8.897], [-4.972, 0.011, -8.145], [-2.48, 4.272, -8.139], [-0.008, 0.002, -8.136], [-2.505, 1.428, -7.62], [-0.013, 5.76, -7.524], [-4.98, 5.753, -7.443], [-1.737, 2.979, -6.796], [-1.519, 0.007, -6.791], [-4.223, 1.309, -6.775], [-6.501, 0.002, -6.752], [-3.993, 4.287, -6.736], [-6.721, 3.001, -6.724], [-6.741, -3.001, -6.731], [-4.211, -1.297, -6.722], [-1.732, 5.613, -6.713], [-0.017, 2.887, -5.901], [-2.473, -1.431, -5.897], [-4.984, 2.855, -5.899], [-4.98, -0.01, -5.298], [-7.467, -4.311, -5.295], [-2.502, 4.322, -5.293], [-3.239, -0.124, -4.503], [-0.764, 1.57, -4.505], [-3.468, 2.868, -4.505], [-5.731, 4.189, -4.499], [-3.255, 5.889, -4.496], [-5.965, -1.445, -4.503], [-0.759, 4.185, -4.506], [-5.74, 1.561, -4.502], [-0.976, 7.198, -4.502], [-2.492, 1.439, -3.657], [-4.984, -2.878, -3.657], [0.0, 5.755, -3.657], [0.0, 2.878, -3.064], [-2.492, -1.439, -3.064], [-4.984, 2.878, -3.064], [-6.72, 0.128, -2.24], [-1.736, 2.75, -2.24], [-6.498, -2.878, -2.24], [-1.736, 0.128, -2.24], [-4.228, -1.567, -2.24], [-1.513, 5.755, -2.24], [-4.228, 4.445, -2.24], [-6.72, 2.75, -2.24], [-4.005, 1.439, -2.24], [-4.984, 0.0, -1.417], [-7.476, -4.316, -1.417], [-2.492, 4.316, -1.417], [-2.492, 1.439, -0.823], [-4.984, 5.755, -0.823], [-7.476, 1.439, -0.823], [-0.757, 1.311, 0.0], [-5.741, -1.311, 0.0], [-0.979, 4.316, 0.0], [-3.249, 5.627, 0.0], [-0.757, 7.322, 0.0], [-3.471, 0.0, 0.0], [-5.741, 1.311, 0.0], [-3.249, 3.006, 0.0], [-5.963, 4.316, 0.0], [0.0, 2.878, 0.823], [-2.492, -1.439, 0.823], [-4.984, 2.878, 0.823], [-4.984, 0.0, 1.417], [-7.476, -4.316, 1.417], [-2.492, 4.316, 1.417], [-4.228, 1.567, 2.24], [-6.72, -0.128, 2.24], [-4.005, -1.439, 2.24], [-6.72, -2.75, 2.24], [-1.736, -0.128, 2.24], [-6.498, 2.878, 2.24], [-1.736, 5.884, 2.24], [-4.228, 4.188, 2.24], [-1.513, 2.878, 2.24], [-2.492, 1.439, 3.064], [-4.984, -2.878, 3.064], [0.0, 5.755, 3.064], [0.0, 2.878, 3.657], [-2.492, -1.439, 3.657], [-4.984, 2.878, 3.657], [-5.736, -1.564, 4.509], [-3.243, 0.121, 4.512], [-5.965, 1.45, 4.502], [-0.765, 7.059, 4.509], [-5.732, 4.444, 4.506], [-0.97, 1.433, 4.506], [-3.256, 2.737, 4.5], [-0.762, 4.446, 4.504], [-3.467, 5.765, 4.509], [-4.986, 0.014, 5.296], [-7.467, -4.326, 5.301], [-2.504, 4.306, 5.287], [-2.466, 1.421, 5.9], [-4.978, -2.849, 5.9], [-0.022, 5.743, 5.898], [-6.488, -0.007, 6.718], [-1.729, 3.008, 6.716], [-3.992, 4.34, 6.723], [-6.744, 2.999, 6.73], [-4.204, 1.286, 6.742], [-6.712, -3.005, 6.749], [-1.516, -0.011, 6.79], [-1.737, 5.645, 6.809], [-4.201, -1.321, 6.816], [-4.985, 2.876, 7.42], [0.002, 2.882, 7.515], [-2.477, -1.43, 7.654], [-2.486, 4.334, 8.122], [-4.954, -0.013, 8.144], [-0.014, 8.618, 8.155], [-3.431, 2.865, 8.885], [-5.714, 4.174, 8.896], [-5.778, 1.527, 8.913], [-0.75, 4.163, 8.952], [-0.77, 1.521, 9.004], [-5.93, -1.417, 9.016], [-0.978, 7.194, 9.1], [-3.248, 5.86, 9.162], [-3.212, -0.168, 9.157], [-0.019, 5.688, 9.797], [-5.022, 5.721, 9.785], [-2.488, 1.482, 9.88], [-4.91, 2.856, 10.13], [-0.015, 2.818, 10.351], [-2.44, 7.195, 10.577], [-4.024, 1.497, 11.06], [-6.598, 2.703, 11.051], [-6.433, -2.864, 11.08], [-1.714, 2.73, 11.142], [-4.329, 4.313, 11.28], [-6.802, 0.056, 11.296], [-1.482, 5.684, 11.324], [-4.128, -1.52, 11.699], [-1.699, -0.057, 11.756], [-4.987, 0.265, 11.939], [-2.589, 4.142, 11.991], [-6.568, 2.631, 12.367], [-5.918, 4.742, 12.488], [-0.281, 5.151, 13.091], [-1.329, 0.321, 13.537], [-4.683, -1.797, 13.617], [-6.677, -0.755, 14.327], [-6.468, 3.121, 14.397], [-1.137, 6.864, 14.428], [-5.14, 0.846, 14.461], [-1.363, 2.977, 14.452], [-4.845, 4.741, 14.519], [-2.96, 1.426, 14.551], [-2.688, 5.282, 14.554], [-6.774, -2.867, 15.093], [-3.002, -0.736, 15.212], [-3.984, 3.035, 15.734], [-0.224, 5.212, 15.86], [-3.98, 0.888, 16.605], [-0.24, 3.045, 16.537], [-5.853, 4.131, 16.545], [-2.109, 6.257, 16.623], [-1.806, 1.446, 16.627], [-5.562, -0.708, 16.568], [-4.3, 5.724, 16.64], [-0.542, 7.875, 16.61], [-2.134, 4.085, 17.298], [-5.865, 1.972, 17.302], [-3.108, -0.772, 17.984], [-6.842, -2.915, 17.946], [-3.112, 5.701, 18.688], [-6.847, 3.541, 18.699], [-4.99, 0.306, 18.662], [-1.251, 2.458, 18.758], [-0.936, 6.248, 18.714], [-4.683, 4.103, 18.711], [-3.424, 1.905, 18.709], [-7.155, -0.258, 18.699], [-1.25, 0.282, 19.422], [-5.008, -1.852, 19.472], [-2.247, 4.066, 20.098], [-5.96, 1.885, 20.114], [-2.25, 1.888, 20.751], [-5.984, -0.266, 20.897], [-4.149, 5.124, 20.851], [-0.382, 7.255, 20.83], [-0.061, 2.461, 20.83], [-3.84, 0.288, 20.804], [-2.566, 6.723, 20.792], [-6.296, 4.567, 20.768]]}, "structure_relaxed_in_r2scan": {"lattice_angstrom": [[0.0, 8.633, 0.0], [-7.476, -4.317, 0.0], [1.388, -2.037, 37.309]], "species": ["W", "W", "W", "W", "B", "W", "W", "W", "B", "B", "W", "B", "W", "W", "W", "Ga", "Ga", "Ga", "O", "O", "O", "O", "O", "O", "O", "O", "O", "Ga", "Ga", "Ga", "Ga", "Ga", "Ga", "O", "O", "O", "O", "O", "O", "O", "O", "O", "Ga", "Ga", "Ga", "Ga", "Ga", "Ga", "O", "O", "O", "O", "O", "O", "O", "O", "O", "Ga", "Ga", "Ga", "Ga", "Ga", "Ga", "O", "O", "O", "O", "O", "O", "O", "O", "O", "Ga", "Ga", "Ga", "Ga", "Ga", "Ga", "O", "O", "O", "O", "O", "O", "O", "O", "O", "Ga", "Ga", "Ga", "Ga", "Ga", "Ga", "O", "O", "O", "O", "O", "O", "O", "O", "O", "Ga", "Ga", "Ga", "Ga", "Ga", "Ga", "O", "O", "O", "O", "O", "O", "O", "O", "O", "Ga", "Ga", "Ga", "Ga", "Ga", "Ga", "O", "O", "O", "O", "O", "O", "O", "O", "O", "Ga", "Ga", "Ga", "Ga", "Ga", "Ga", "O", "O", "O", "O", "O", "O", "O", "O", "O", "Ga", "Ga", "Ga", "Ga", "Ga", "Ga", "O", "O", "O", "O", "O", "O", "O", "O", "O", "Ga", "Ga", "Ga", "Ga", "Ga", "Ga", "O", "O", "O", "O", "O", "O", "O", "O", "O", "Ga", "Ga", "B", "Ga", "W", "W", "W", "B", "W", "B", "W", "W", "B", "B", "W", "W", "W", "W", "W", "B", "B", "B", "B", "W", "W", "W", "W", "W", "W", "W", "W", "B", "B", "B", "B", "W", "W", "W", "W", "W", "W", "W", "W", "B", "B", "B", "B", "W", "W", "W", "W"], "cartesian_positions_angstrom": [[-1.828, 7.078, -15.742], [-5.56, 4.937, -15.569], [-2.748, 2.251, -15.088], [-6.543, 0.132, -15.015], [-4.672, 3.236, -14.383], [-0.646, 0.61, -14.376], [-4.385, -1.466, -14.372], [-3.085, 4.861, -14.365], [-2.799, 0.089, -14.405], [-6.59, -2.032, -14.409], [-6.836, 2.657, -14.223], [-0.956, 5.418, -14.193], [-0.977, 3.189, -13.47], [-4.462, 1.235, -13.436], [-1.996, 7.104, -12.979], [-5.458, -1.015, -12.092], [-7.287, 4.432, -11.943], [-2.738, 4.43, -11.89], [-4.09, 1.45, -11.601], [-1.565, 2.834, -11.539], [-1.69, -0.178, -11.256], [-1.666, 5.897, -11.215], [-6.496, -2.67, -11.165], [-6.53, 2.854, -11.209], [-6.791, -0.142, -11.166], [-3.969, -1.582, -11.073], [-4.266, 4.199, -11.0], [-2.496, 1.398, -10.498], [-7.432, 1.429, -10.371], [-4.908, 5.707, -10.126], [-5.035, 2.887, -9.9], [-7.418, -1.433, -9.856], [-2.474, 7.189, -9.824], [-0.955, 1.44, -9.095], [-3.239, 2.696, -9.078], [-3.242, 0.137, -9.015], [-0.766, 4.414, -8.988], [-5.921, 1.441, -9.005], [-0.756, 7.05, -8.936], [-5.742, -1.574, -8.866], [-5.74, 4.408, -8.869], [-3.411, 5.765, -8.834], [-4.974, 0.01, -8.152], [-2.482, 4.264, -8.149], [-0.012, 0.003, -8.143], [-2.506, 1.425, -7.624], [-0.016, 5.757, -7.541], [-4.978, 5.752, -7.434], [-1.746, 2.978, -6.767], [-1.514, 0.012, -6.759], [-4.223, 1.306, -6.747], [-6.503, 0.012, -6.722], [-3.997, 4.287, -6.699], [-6.73, 2.994, -6.699], [-6.736, -3.006, -6.696], [-4.216, -1.3, -6.685], [-1.724, 5.608, -6.685], [-0.017, 2.89, -5.905], [-2.469, -1.435, -5.901], [-4.991, 2.852, -5.901], [-4.978, -0.008, -5.306], [-7.47, -4.31, -5.302], [-2.502, 4.317, -5.301], [-3.241, -0.125, -4.48], [-0.762, 1.57, -4.481], [-3.47, 2.869, -4.481], [-5.74, 4.186, -4.474], [-3.249, 5.883, -4.471], [-5.966, -1.438, -4.479], [-0.762, 4.182, -4.482], [-5.735, 1.56, -4.478], [-0.977, 7.203, -4.477], [-2.492, 1.439, -3.657], [-4.984, -2.878, -3.657], [0.0, 5.755, -3.657], [0.0, 2.878, -3.064], [-2.492, -1.439, -3.064], [-4.984, 2.878, -3.064], [-6.72, 0.128, -2.24], [-1.736, 2.75, -2.24], [-6.498, -2.878, -2.24], [-1.736, 0.128, -2.24], [-4.228, -1.567, -2.24], [-1.513, 5.755, -2.24], [-4.228, 4.445, -2.24], [-6.72, 2.75, -2.24], [-4.005, 1.439, -2.24], [-4.984, 0.0, -1.417], [-7.476, -4.316, -1.417], [-2.492, 4.316, -1.417], [-2.492, 1.439, -0.823], [-4.984, 5.755, -0.823], [-7.476, 1.439, -0.823], [-0.757, 1.311, 0.0], [-5.741, -1.311, 0.0], [-0.979, 4.316, 0.0], [-3.249, 5.627, 0.0], [-0.757, 7.322, 0.0], [-3.471, 0.0, 0.0], [-5.741, 1.311, 0.0], [-3.249, 3.006, 0.0], [-5.963, 4.316, 0.0], [0.0, 2.878, 0.823], [-2.492, -1.439, 0.823], [-4.984, 2.878, 0.823], [-4.984, 0.0, 1.417], [-7.476, -4.316, 1.417], [-2.492, 4.316, 1.417], [-4.228, 1.567, 2.24], [-6.72, -0.128, 2.24], [-4.005, -1.439, 2.24], [-6.72, -2.75, 2.24], [-1.736, -0.128, 2.24], [-6.498, 2.878, 2.24], [-1.736, 5.884, 2.24], [-4.228, 4.188, 2.24], [-1.513, 2.878, 2.24], [-2.492, 1.439, 3.064], [-4.984, -2.878, 3.064], [0.0, 5.755, 3.064], [0.0, 2.878, 3.657], [-2.492, -1.439, 3.657], [-4.984, 2.878, 3.657], [-5.732, -1.562, 4.484], [-3.243, 0.123, 4.488], [-5.964, 1.443, 4.482], [-0.76, 7.063, 4.486], [-5.738, 4.445, 4.482], [-0.975, 1.429, 4.484], [-3.251, 2.742, 4.477], [-0.762, 4.449, 4.482], [-3.469, 5.763, 4.484], [-4.982, 0.01, 5.305], [-7.469, -4.323, 5.309], [-2.502, 4.311, 5.291], [-2.467, 1.422, 5.902], [-4.982, -2.847, 5.901], [-0.019, 5.742, 5.902], [-6.489, -0.014, 6.693], [-1.726, 3.008, 6.688], [-3.996, 4.338, 6.687], [-6.737, 3.003, 6.703], [-4.212, 1.29, 6.712], [-6.718, -3.001, 6.722], [-1.511, -0.016, 6.759], [-1.746, 5.649, 6.766], [-4.203, -1.309, 6.777], [-4.982, 2.882, 7.425], [0.001, 2.88, 7.528], [-2.481, -1.43, 7.65], [-2.487, 4.341, 8.122], [-4.958, -0.012, 8.151], [-0.005, 8.619, 8.166], [-3.455, 2.87, 8.835], [-5.712, 4.192, 8.88], [-5.792, 1.539, 8.881], [-0.748, 4.168, 8.91], [-0.774, 1.533, 8.961], [-5.927, -1.43, 8.991], [-0.97, 7.19, 9.063], [-3.246, 5.871, 9.089], [-3.21, -0.158, 9.097], [-0.026, 5.676, 9.815], [-4.998, 5.738, 9.846], [-2.497, 1.496, 9.842], [-4.938, 2.866, 10.12], [-0.012, 2.815, 10.359], [-2.431, 7.192, 10.562], [-4.028, 1.495, 10.99], [-6.601, 2.677, 11.069], [-6.476, -2.889, 11.077], [-1.735, 2.754, 11.068], [-4.335, 4.327, 11.209], [-6.788, 0.059, 11.245], [-1.479, 5.686, 11.275], [-4.145, -1.539, 11.55], [-1.698, -0.05, 11.7], [-4.955, 0.234, 11.873], [-2.623, 4.127, 11.973], [-6.544, 2.65, 12.392], [-5.916, 4.797, 12.532], [-0.319, 5.142, 13.083], [-1.327, 0.261, 13.503], [-4.706, -1.76, 13.588], [-6.642, -0.732, 14.332], [-6.454, 3.114, 14.425], [-1.139, 6.866, 14.441], [-5.127, 0.873, 14.373], [-1.341, 3.013, 14.414], [-4.853, 4.754, 14.452], [-2.938, 1.43, 14.53], [-2.674, 5.284, 14.477], [-6.783, -2.845, 15.108], [-3.018, -0.739, 15.192], [-3.977, 3.066, 15.692], [-0.205, 5.233, 15.83], [-3.99, 0.932, 16.495], [-0.246, 3.07, 16.523], [-5.839, 4.12, 16.525], [-2.114, 6.258, 16.604], [-1.816, 1.468, 16.575], [-5.563, -0.676, 16.538], [-4.315, 5.727, 16.549], [-0.545, 7.876, 16.602], [-2.145, 4.092, 17.279], [-5.859, 1.966, 17.31], [-3.136, -0.74, 17.938], [-6.857, -2.924, 17.921], [-3.142, 5.715, 18.634], [-6.883, 3.549, 18.716], [-5.018, 0.274, 18.732], [-1.271, 2.433, 18.736], [-0.964, 6.254, 18.713], [-4.71, 4.119, 18.692], [-3.452, 1.881, 18.708], [-7.183, -0.29, 18.69], [-1.299, 0.274, 19.464], [-5.023, -1.898, 19.482], [-2.302, 4.035, 20.087], [-5.993, 1.886, 20.13], [-2.314, 1.876, 20.822], [-6.022, -0.281, 20.855], [-4.185, 5.056, 20.92], [-0.422, 7.213, 20.869], [-0.121, 2.444, 20.85], [-3.859, 0.262, 20.86], [-2.608, 6.664, 20.817], [-6.342, 4.539, 20.822]]}}], "run_times": ["structure search with the learned potential PET-MAD, 2 runs (228 atoms): 1,032 to 1,349 s each on 16 vCPUs (AMD EPYC).", "r²SCAN relaxation in our DFT code, 2 runs (228 atoms): 544 to 1,447 s each on 16 vCPUs (Intel Xeon).", "r²SCAN single point in our DFT code (228 atoms): 2,159 s on 16 vCPUs (Intel Xeon).", "r²SCAN single point in our DFT code (228 atoms): 860 s on 16 vCPUs (Intel Xeon)."]}